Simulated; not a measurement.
{"formula": "Cu2MnGeTe4", "space_group": "I-42m", "property": "refractive index and optical absorption", "method": {"name": "r²SCAN+rVV10 by independent particles, moved to HSE06's gap, without excitons, local fields, phonons or spin–orbit coupling", "program": "dft", "known_error": "In our test on PbTe, whose gap spin–orbit coupling nearly closes, this method falsely made it a solar cell of 28% efficiency."}, "notes": ["Spin–orbit coupling, which is left out, may change the gap and this spectrum.", "HSE06 can hold up moments and open a false gap in a compound that is really a metal, as many with one d electron or a mixed valence are.", "The onsets share the error of HSE06's gap. In our tests on 44 magnetic insulators of 3d metals, HSE06 missed the measured gap, mostly an edge of absorption, by 0.7 eV on average, and was usually too wide.", "The remaining notes are on the crystal's structure and ground state.", "The ground state's band edges weren't searched for again with spin–orbit coupling, so its gap with that may be too wide. The ground state's two gaps alone don't show whether spin–orbit coupling has inverted the bands.", "r²SCAN+rVV10 can choose the wrong magnetic order, or give one to a crystal that really has none."], "caution": "Some of these results are doubtful; see the notes after them.", "structure": {"cell": {"a": 6.079, "c": 11.873}, "sites": [["Cu", "4d", 0, 0.5, 0.25], ["Mn", "2a", 0, 0, 0], ["Ge", "2b", 0, 0, 0.5], ["Te", "8i", 0.2433, 0.2433, 0.3658]], "relaxed_in": "r²SCAN+rVV10", "starting_structure": "a calculated one from the Materials Project"}, "values": {"refractive_index_at_long_wavelengths": 3.46, "electronic_permittivity": 12.0, "refractive_index_at_589_nm": 3.08, "refractive_index_at_589_nm_by_polarisation": {"across c": 3.06, "along c": 3.13}, "birefringence_at_long_wavelengths": 0.214, "birefringence_at_589_nm": 0.175, "abbe_number": null, "onset_of_direct_absorption_at_1_per_μm_eV": 0.89, "onset_above_band_gap_eV": 0.09, "onset_of_direct_absorption_at_10_per_μm_eV": 1.3, "direct_absorption_at_589_nm_per_μm": 20, "efficiency_of_an_ideal_solar_cell_0.5_μm_thick_by_direct_absorption_percent": 24.4}, "ground_state": {"method": "r²SCAN+rVV10", "program": "dft", "energy_above_hull_meV_per_atom": 26, "magnetic_order": "antiferromagnetic"}, "notes_on_the_results": {"notes": ["Spin–orbit coupling takes much of r²SCAN+rVV10's gap, so this spectrum, which lacks it, may be far from the real one.", "Every transition is moved up by 0.56 eV, which makes the least direct gap 0.85 eV, as in HSE06. The band gap in HSE06 is 0.80 eV, and without phonons nothing is absorbed between the two.", "The transition across r²SCAN+rVV10's least direct gap is allowed: its Kane energy 2|p|²/m is 1.09 eV, as a mean over polarisations (0.11 across c and 3.0 along c). Another strong transition lies only 0.06 eV higher, and isn't counted.", "Some polarisation reaches 1 per μm at 0.85 eV, and at 0.93 eV all of them do, a spread of 0.08 eV. By axis, it is first reached at 0.92 eV across c and 0.85 eV along c.", "Up to 8 eV, the mean ε₂, smoothed, has peaks of 8.6 at 1.7 eV, 10 at 3.0 eV, 9.7 at 3.8 eV and 10 at 5.0 eV.", "Light of 589 nm lies above the direct gap, so the index there is the real part of a complex one, which we haven't tested and which can change fast with the wavelength. The mean index rises by 0.3037 from 656 to 486 nm, for an Abbe number of 6.8, which doesn't count, since the crystal absorbs at or near those wavelengths.", "Sunlight (AM1.5G) offers 54.7 mA/cm² above the band gap of 0.80 eV, of which a film 500 nm thick on a mirror, with no reflection at its front, absorbs 51.8 by direct transitions. With only the radiative loss of a perfect absorber with that gap, a film's efficiency would be 24.4%. That is as uncertain as the absorption near the edge.", "The shift exceeds the gap that it corrects, so the strength of the absorption near the edge is uncertain. Where that absorption is strong, the index is uncertain too, even at long wavelengths. In a magnet one shift for all transitions is crude, and those within an ion's own shell, which colour many such crystals, are missing. If p, d or f levels of Te form a band edge, spin–orbit coupling mixes them, which can shrink the spread between polarisations.", "The order of its spins splits polarisations that the given structure makes alike, so the spread of the onsets is unsure, and the birefringence may owe something to that order.", "The remaining notes are on the crystal's structure and ground state.", "Calculated moments can open a gap as narrow as this crystal's in one that is really a metal, as r²SCAN's do in TaSe₂, though a real gap may also be wider."]}, "run_times": {"this_property": ["HSE06 single point with band energies, 2 runs (16 atoms, 25 k-points, bands at 5 k-points, spin-polarised): 96 s to 2.8 min each on 16 vCPUs (AMD EPYC).", "PBEsol+U single point, 2 runs (16 atoms, 9 k-points, spin-polarised): 14 s each on 4 vCPUs (AMD EPYC).", "PBEsol+U search for the lowest filling of the orbitals (16 atoms, 9 k-points, spin-polarised, light settings): 14 s on 4 vCPUs (AMD EPYC).", "HSE06 single point with band energies (16 atoms, 25 k-points, bands at 5 k-points, spin-polarised): 7.5 min on 32 vCPUs (AMD EPYC).", "r²SCAN+rVV10 single point with independent-particle optics, 2 runs (16 atoms, 256 k-points, spin-polarised): 3.0 min (1 k-point for the optics, 31 empty bands) and 83 min (89 empty bands) on 16 vCPUs (AMD EPYC).", "Together these used 28 vCPU-hours."]}}